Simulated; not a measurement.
{"formula": "Fe2RhAl3", "space_group": "P4/mmm", "property": "altermagnetism and spin splitting", "method": {"name": "r²SCAN", "program": "dft", "known_error": "Its classing of a given order agreed with a second analysis for all 137 antiferromagnets in our tests, so it is as sure as the calculated order and structure."}, "notes": ["In the calculated order, spins are opposed in half of the Fe–Fe pairs at 2.90 Å and in all at 3.03 Å. The real crystal's pattern can be another.", "The remaining notes are on the crystal's structure and ground state.", "r²SCAN puts the magnetic metals Cr, Fe and Co too low in energy beside many of their compounds, so one that has been made can seem unstable, most of all where that element is among its competing phases.", "r²SCAN can give a metal moments that are too large, or that the real one lacks, and can choose the wrong order."], "caution": "The crystal's structure or ground state is in some doubt; see the notes after the results.", "values": {"is_altermagnet": false, "largest_spin_moment_within_a_sphere_μB": 2.26}, "structure": {"cell": {"a": 2.903, "c": 9.123}, "sites": [["Fe", "2g", 0, 0, 0.3341], ["Rh", "1a", 0, 0, 0], ["Al", "1d", 0.5, 0.5, 0.5], ["Al", "2h", 0.5, 0.5, 0.1683]], "relaxed_in": "r²SCAN", "starting_structure": "a calculated one from the Open Quantum Materials Database"}, "ground_state": {"method": "r²SCAN", "program": "dft", "energy_above_hull_meV_per_atom": 47, "magnetic_order": "antiferromagnetic"}, "notes_on_the_results": {"notes": ["It isn't an altermagnet, since a translation takes one spin's atoms to the other's, which makes the two spins' bands the same at every k-point. None of the orders that were searched is one.", "The remaining notes are on the crystal's structure and ground state.", "In its magnetic order, a distortion strains the crystal by up to 2.3%, which is averaged out in the structure that is given."]}}